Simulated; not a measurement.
{"material": "amorphous Ge₀.₉Mg₀.₁O₁.₉ on GaN", "family": "amorphous insulators on GaN and silicon carbide", "design": {"channel": "GaN", "host": "Ge", "guest": "Mg", "share": 0.1, "nitrogen": 0}, "what": "one periodic stack of amorphous Ge₀.₉Mg₀.₁O₁.₉ and GaN(0001), with two interfaces", "formula": "Ga120Mg4Ge37H18N120O87", "method": "Quenched from the melt with the learned potential PET-MAD, and partly relaxed in r²SCAN with the channel's inner planes held. The barriers use this stack's line-up, HSE06 edges for the channel, and dielectric-dependent PBE0 edges for the vibrating glass. The channel is two mirrored halves, whose backs are capped with hydrogen and face each other across a gap.", "check_against_measurements": {"summary": "Barriers for holes were compared with 18 photoemission values from three groups, mostly of simple oxides on GaN. A change of insulator within one group's values was 0.63 eV off, against 1.03 eV for predicting no change, but among the metal oxides alone it was hardly better than predicting no change. Barriers for electrons failed the same check (1.6 eV off, no better than no change), and oxynitrides, the interface's own dipole and the other properties are unchecked.", "properties": {"barrier for holes": {"bar": "missed, with an error in a change of 0.63 eV, where 0.5 was allowed and predicting no change gives 1.03", "least_change_taken_as_resolved": "0.65 eV"}}, "failed": {"barrier for electrons": "an error in a change of 1.63 eV, against a bar of 0.50 and 1.60 for predicting no change"}}, "known_limit": "Against 12 measured cases on GaN and SiC, ten of this method's conduction edges were within about 0.8 eV, as often high as low. MgO's was about 3 eV too low, and that of an oxide of Al and Ti 1.5 eV too high. So a change in the barrier for electrons between insulators was no better than predicting none.", "caveats": ["By our own rule, a cell is partly crystallised if its cations' strongest Bragg peak is over half a perfect crystal's. Glassy ones have 0.15 to 0.4 of it, and some lie between.", "The hybrid's gaps of these glasses can miss those of real films by about 2 eV either way. Silica's is 9.9 eV against a measured 8.9 (Afanas'ev and Stesmans, 2000), and MgO's barriers on GaN are 2.3 eV for holes and 0.1 for electrons, against a measured 1.2 and 2.8 (Supardan and colleagues, 2019)."], "quench_ps": 13.8, "partly_crystallised": false, "strongest_bragg_peak_of_the_cations": 0.192, "barriers_ev": {"electrons": 1.13, "holes": 1.994}, "r2scan_gap_at_one_k_point_ev": 2.235, "largest_force_left_ev_angstrom": 0.078, "structure_from_learned_potential": {"lattice_angstrom": [[9.567, 5.524, 0.0], [-9.567, 5.524, 0.0], [0.0, 0.0, 48.085]], "sites_fractional": [["Ga", 0.0012, 0.5055, 0.583], ["Ga", 0.1641, 0.8358, 0.5842], ["Ga", 0.0002, 0.0018, 0.5816], ["Ga", 0.1611, 0.3344, 0.5835], ["Ga", 0.3331, 0.6696, 0.5831], ["Ga", 0.3286, 0.1651, 0.5839], ["Ga", 0.4926, 0.501, 0.5849], ["Ga", 0.6714, 0.8406, 0.5856], ["Ga", 0.5006, 0.0017, 0.5834], ["Ga", 0.6661, 0.3336, 0.5791], ["Ga", 0.8299, 0.6694, 0.5815], ["Ga", 0.8347, 0.1705, 0.5815], ["N", 0.1679, 0.6735, 0.5701], ["N", 0.3311, 0.9991, 0.5705], ["N", 0.1671, 0.1723, 0.5699], ["N", 0.3277, 0.4992, 0.5696], ["N", 0.5027, 0.8356, 0.5708], ["N", 0.4984, 0.3342, 0.5715], ["N", 0.6603, 0.6671, 0.5709], ["N", 0.8343, 0.004, 0.569], ["N", 0.6656, 0.1684, 0.5692], ["N", 0.8306, 0.5002, 0.5694], ["N", 0.0007, 0.8344, 0.569], ["N", 0.0012, 0.3402, 0.5693], ["Ga", 0.1674, 0.6682, 0.5297], ["Ga", 0.3327, 0.9991, 0.5299], ["Ga", 0.1668, 0.168, 0.5295], ["Ga", 0.3322, 0.4997, 0.5296], ["Ga", 0.5009, 0.8333, 0.5302], ["Ga", 0.4987, 0.3337, 0.5297], ["Ga", 0.6649, 0.667, 0.5302], ["Ga", 0.8329, 0.9997, 0.5292], ["Ga", 0.6663, 0.1659, 0.5287], ["Ga", 0.834, 0.5005, 0.5288], ["Ga", 0.0011, 0.8337, 0.529], ["Ga", 0.0011, 0.3346, 0.5292], ["N", 0.0, 0.5, 0.5162], ["N", 0.1667, 0.8333, 0.5162], ["N", 0.0, 0.0, 0.5162], ["N", 0.1667, 0.3333, 0.5162], ["N", 0.3333, 0.6667, 0.5162], ["N", 0.3333, 0.1667, 0.5162], ["N", 0.5, 0.5, 0.5162], ["N", 0.6667, 0.8333, 0.5162], ["N", 0.5, 0.0, 0.5162], ["N", 0.6667, 0.3333, 0.5162], ["N", 0.8333, 0.6667, 0.5162], ["N", 0.8333, 0.1667, 0.5162], ["Ga", 0.0, 0.5, 0.4755], ["Ga", 0.1667, 0.8333, 0.4755], ["Ga", 0.0, 0.0, 0.4755], ["Ga", 0.1667, 0.3333, 0.4755], ["Ga", 0.3333, 0.6667, 0.4755], ["Ga", 0.3333, 0.1667, 0.4755], ["Ga", 0.5, 0.5, 0.4755], ["Ga", 0.6667, 0.8333, 0.4755], ["Ga", 0.5, 0.0, 0.4755], ["Ga", 0.6667, 0.3333, 0.4755], ["Ga", 0.8333, 0.6667, 0.4755], ["Ga", 0.8333, 0.1667, 0.4755], ["N", 0.1667, 0.6667, 0.4622], ["N", 0.3333, 1.0, 0.4622], ["N", 0.1667, 0.1667, 0.4622], ["N", 0.3333, 0.5, 0.4622], ["N", 0.5, 0.8333, 0.4622], ["N", 0.5, 0.3333, 0.4622], ["N", 0.6667, 0.6667, 0.4622], ["N", 0.8333, 1.0, 0.4622], ["N", 0.6667, 0.1667, 0.4622], ["N", 0.8333, 0.5, 0.4622], ["N", 0.0, 0.8333, 0.4622], ["N", 1.0, 0.3333, 0.4622], ["Ga", 0.1667, 0.6667, 0.4215], ["Ga", 0.3333, 1.0, 0.4215], ["Ga", 0.1667, 0.1667, 0.4215], ["Ga", 0.3333, 0.5, 0.4215], ["Ga", 0.5, 0.8333, 0.4215], ["Ga", 0.5, 0.3333, 0.4215], ["Ga", 0.6667, 0.6667, 0.4215], ["Ga", 0.8333, 1.0, 0.4215], ["Ga", 0.6667, 0.1667, 0.4215], ["Ga", 0.8333, 0.5, 0.4215], ["Ga", 0.0, 0.8333, 0.4215], ["Ga", 1.0, 0.3333, 0.4215], ["N", 0.0, 0.5, 0.4082], ["N", 0.1667, 0.8333, 0.4082], ["N", 0.0, 0.0, 0.4082], ["N", 0.1667, 0.3333, 0.4082], ["N", 0.3333, 0.6667, 0.4082], ["N", 0.3333, 0.1667, 0.4082], ["N", 0.5, 0.5, 0.4082], ["N", 0.6667, 0.8333, 0.4082], ["N", 0.5, 0.0, 0.4082], ["N", 0.6667, 0.3333, 0.4082], ["N", 0.8333, 0.6667, 0.4082], ["N", 0.8333, 0.1667, 0.4082], ["Ga", 0.0, 0.5, 0.3675], ["Ga", 0.1667, 0.8333, 0.3675], ["Ga", 0.0, 0.0, 0.3675], ["Ga", 0.1667, 0.3333, 0.3675], ["Ga", 0.3333, 0.6667, 0.3675], ["Ga", 0.3333, 0.1667, 0.3675], ["Ga", 0.5, 0.5, 0.3675], ["Ga", 0.6667, 0.8333, 0.3675], ["Ga", 0.5, 0.0, 0.3675], ["Ga", 0.6667, 0.3333, 0.3675], ["Ga", 0.8333, 0.6667, 0.3675], ["Ga", 0.8333, 0.1667, 0.3675], ["N", 0.1667, 0.6667, 0.3541], ["N", 0.3333, 1.0, 0.3541], ["N", 0.1667, 0.1667, 0.3541], ["N", 0.3333, 0.5, 0.3541], ["N", 0.5, 0.8333, 0.3541], ["N", 0.5, 0.3333, 0.3541], ["N", 0.6667, 0.6667, 0.3541], ["N", 0.8333, 1.0, 0.3541], ["N", 0.6667, 0.1667, 0.3541], ["N", 0.8333, 0.5, 0.3541], ["N", 0.0, 0.8333, 0.3541], ["N", 1.0, 0.3333, 0.3541], ["H", 0.3333, 1.0, 0.3329], ["H", 0.1667, 0.1667, 0.3329], ["H", 0.3333, 0.5, 0.3329], ["H", 0.5, 0.8333, 0.3329], ["H", 0.6667, 0.6667, 0.3329], ["H", 0.6667, 0.1667, 0.3329], ["H", 0.8333, 0.5, 0.3329], ["H", 0.0, 0.8333, 0.3329], ["H", 1.0, 0.3333, 0.3329], ["Ga", 0.0051, 0.5058, 0.0007], ["Ga", 0.1667, 0.8344, 0.002], ["Ga", 0.0019, 0.0055, 0.9992], ["Ga", 0.1705, 0.3357, 0.9976], ["Ga", 0.3369, 0.6667, 0.0017], ["Ga", 0.3397, 0.1747, 0.9984], ["Ga", 0.5019, 0.5047, 0.9997], ["Ga", 0.673, 0.8365, 0.9998], ["Ga", 0.502, 0.0042, 0.9999], ["Ga", 0.671, 0.3388, 0.0004], ["Ga", 0.8372, 0.6663, 0.0014], ["Ga", 0.8444, 0.165, 0.9983], ["N", 0.1712, 0.6702, 0.0144], ["N", 0.3365, 0.0057, 0.0126], ["N", 0.1719, 0.1695, 0.0119], ["N", 0.3321, 0.499, 0.0137], ["N", 0.5054, 0.8389, 0.0126], ["N", 0.5033, 0.3368, 0.0133], ["N", 0.6705, 0.6691, 0.0135], ["N", 0.833, 0.9963, 0.0155], ["N", 0.6729, 0.1673, 0.011], ["N", 0.8367, 0.5012, 0.0147], ["N", 0.0021, 0.8362, 0.0139], ["N", 0.0045, 0.3363, 0.0123], ["Ga", 0.1669, 0.6666, 0.0545], ["Ga", 0.334, 0.0015, 0.0538], ["Ga", 0.1672, 0.1671, 0.0531], ["Ga", 0.3326, 0.4989, 0.0539], ["Ga", 0.5016, 0.8344, 0.0537], ["Ga", 0.5003, 0.334, 0.0537], ["Ga", 0.6671, 0.6672, 0.0538], ["Ga", 0.8332, 0.9992, 0.0546], ["Ga", 0.6685, 0.1668, 0.0531], ["Ga", 0.8338, 0.5003, 0.0545], ["Ga", 0.9997, 0.834, 0.0541], ["Ga", 0.0009, 0.3333, 0.0532], ["N", 0.0, 0.5, 0.0673], ["N", 0.1667, 0.8333, 0.0673], ["N", 0.0, 0.0, 0.0673], ["N", 0.1667, 0.3333, 0.0673], ["N", 0.3333, 0.6667, 0.0673], ["N", 0.3333, 0.1667, 0.0673], ["N", 0.5, 0.5, 0.0673], ["N", 0.6667, 0.8333, 0.0673], ["N", 0.5, 0.0, 0.0673], ["N", 0.6667, 0.3333, 0.0673], ["N", 0.8333, 0.6667, 0.0673], ["N", 0.8333, 0.1667, 0.0673], ["Ga", 0.0, 0.5, 0.108], ["Ga", 0.1667, 0.8333, 0.108], ["Ga", 0.0, 0.0, 0.108], ["Ga", 0.1667, 0.3333, 0.108], ["Ga", 0.3333, 0.6667, 0.108], ["Ga", 0.3333, 0.1667, 0.108], ["Ga", 0.5, 0.5, 0.108], ["Ga", 0.6667, 0.8333, 0.108], ["Ga", 0.5, 0.0, 0.108], ["Ga", 0.6667, 0.3333, 0.108], ["Ga", 0.8333, 0.6667, 0.108], ["Ga", 0.8333, 0.1667, 0.108], ["N", 0.1667, 0.6667, 0.1213], ["N", 0.3333, 1.0, 0.1213], ["N", 0.1667, 0.1667, 0.1213], ["N", 0.3333, 0.5, 0.1213], ["N", 0.5, 0.8333, 0.1213], ["N", 0.5, 0.3333, 0.1213], ["N", 0.6667, 0.6667, 0.1213], ["N", 0.8333, 1.0, 0.1213], ["N", 0.6667, 0.1667, 0.1213], ["N", 0.8333, 0.5, 0.1213], ["N", 0.0, 0.8333, 0.1213], ["N", 1.0, 0.3333, 0.1213], ["Ga", 0.1667, 0.6667, 0.162], ["Ga", 0.3333, 1.0, 0.162], ["Ga", 0.1667, 0.1667, 0.162], ["Ga", 0.3333, 0.5, 0.162], ["Ga", 0.5, 0.8333, 0.162], ["Ga", 0.5, 0.3333, 0.162], ["Ga", 0.6667, 0.6667, 0.162], ["Ga", 0.8333, 1.0, 0.162], ["Ga", 0.6667, 0.1667, 0.162], ["Ga", 0.8333, 0.5, 0.162], ["Ga", 0.0, 0.8333, 0.162], ["Ga", 1.0, 0.3333, 0.162], ["N", 0.0, 0.5, 0.1753], ["N", 0.1667, 0.8333, 0.1753], ["N", 0.0, 0.0, 0.1753], ["N", 0.1667, 0.3333, 0.1753], ["N", 0.3333, 0.6667, 0.1753], ["N", 0.3333, 0.1667, 0.1753], ["N", 0.5, 0.5, 0.1753], ["N", 0.6667, 0.8333, 0.1753], ["N", 0.5, 0.0, 0.1753], ["N", 0.6667, 0.3333, 0.1753], ["N", 0.8333, 0.6667, 0.1753], ["N", 0.8333, 0.1667, 0.1753], ["Ga", 0.0, 0.5, 0.2161], ["Ga", 0.1667, 0.8333, 0.2161], ["Ga", 0.0, 0.0, 0.2161], ["Ga", 0.1667, 0.3333, 0.2161], ["Ga", 0.3333, 0.6667, 0.2161], ["Ga", 0.3333, 0.1667, 0.2161], ["Ga", 0.5, 0.5, 0.2161], ["Ga", 0.6667, 0.8333, 0.2161], ["Ga", 0.5, 0.0, 0.2161], ["Ga", 0.6667, 0.3333, 0.2161], ["Ga", 0.8333, 0.6667, 0.2161], ["Ga", 0.8333, 0.1667, 0.2161], ["N", 0.1667, 0.6667, 0.2294], ["N", 0.3333, 1.0, 0.2294], ["N", 0.1667, 0.1667, 0.2294], ["N", 0.3333, 0.5, 0.2294], ["N", 0.5, 0.8333, 0.2294], ["N", 0.5, 0.3333, 0.2294], ["N", 0.6667, 0.6667, 0.2294], ["N", 0.8333, 1.0, 0.2294], ["N", 0.6667, 0.1667, 0.2294], ["N", 0.8333, 0.5, 0.2294], ["N", 0.0, 0.8333, 0.2294], ["N", 1.0, 0.3333, 0.2294], ["H", 0.3333, 1.0, 0.2506], ["H", 0.1667, 0.1667, 0.2506], ["H", 0.3333, 0.5, 0.2506], ["H", 0.5, 0.8333, 0.2506], ["H", 0.6667, 0.6667, 0.2506], ["H", 0.6667, 0.1667, 0.2506], ["H", 0.8333, 0.5, 0.2506], ["H", 0.0, 0.8333, 0.2506], ["H", 1.0, 0.3333, 0.2506], ["Ge", 0.231, 0.1583, 0.6983], ["O", 0.876, 0.7521, 0.7677], ["Ge", 0.3202, 0.5862, 0.8372], ["O", 0.7706, 0.575, 0.8143], ["O", 0.1393, 0.8337, 0.6274], ["O", 0.9255, 0.1002, 0.6604], ["Ge", 0.7207, 0.4904, 0.7204], ["Ge", 0.062, 0.0933, 0.8512], ["O", 0.0691, 0.3838, 0.9134], ["O", 0.3703, 0.2102, 0.959], ["O", 0.9124, 0.6403, 0.8632], ["O", 0.3167, 0.5244, 0.6708], ["O", 0.0115, 0.5972, 0.7837], ["O", 0.0487, 0.8171, 0.8167], ["O", 0.9397, 0.1143, 0.9711], ["Ge", 0.1603, 0.3731, 0.8851], ["O", 0.0496, 0.7543, 0.913], ["O", 0.3257, 0.8018, 0.9141], ["Ge", 0.8695, 0.9461, 0.6403], ["O", 0.5743, 0.4921, 0.9162], ["O", 0.6382, 0.4124, 0.8669], ["Ge", 0.6053, 0.9605, 0.7023], ["O", 0.7138, 0.6276, 0.7035], ["O", 0.3218, 0.6504, 0.6206], ["O", 0.8239, 0.454, 0.9129], ["O", 0.1792, 0.3353, 0.9584], ["O", 0.6545, 0.8444, 0.6889], ["Ge", 0.2373, 0.0095, 0.6451], ["Mg", 0.4192, 0.3677, 0.8594], ["Ge", 0.3139, 0.8109, 0.9498], ["O", 0.981, 0.2523, 0.8069], ["Ge", 0.0248, 0.5381, 0.7502], ["O", 0.2569, 0.8798, 0.7553], ["O", 0.3843, 0.0402, 0.665], ["Mg", 0.3734, 0.3942, 0.9366], ["Ge", 0.3332, 0.0595, 0.7546], ["O", 0.8453, 0.8133, 0.9229], ["O", 0.7118, 0.8741, 0.6224], ["Ge", 0.7967, 0.3915, 0.6674], ["O", 0.511, 0.1363, 0.7465], ["O", 0.9401, 0.0988, 0.9195], ["O", 0.8948, 0.5783, 0.667], ["O", 0.4819, 0.3579, 0.8173], ["Ge", 0.4901, 0.7677, 0.7909], ["Ge", 0.8695, 0.9619, 0.9438], ["O", 0.8718, 0.828, 0.6644], ["O", 0.7352, 0.0774, 0.827], ["O", 0.5503, 0.2187, 0.9118], ["O", 0.1452, 0.0294, 0.6729], ["O", 0.5981, 0.4651, 0.7469], ["O", 0.397, 0.5363, 0.7247], ["O", 0.3956, 0.3113, 0.6894], ["O", 0.8587, 0.2598, 0.9519], ["O", 0.7048, 0.0581, 0.7312], ["Ge", 0.7864, 0.8049, 0.6957], ["O", 0.1688, 0.8248, 0.9627], ["O", 0.4058, 0.7559, 0.8232], ["O", 0.282, 0.0263, 0.9141], ["O", 0.3701, 0.7059, 0.7625], ["Ge", 0.8255, 0.8685, 0.7544], ["O", 0.4821, 0.5853, 0.783], ["O", 0.2121, 0.5129, 0.8081], ["Ge", 0.9302, 0.6881, 0.7945], ["O", 0.567, 0.9509, 0.7827], ["Ge", 0.5509, 0.1086, 0.6497], ["Ge", 0.323, 0.4204, 0.6972], ["O", 0.4258, 0.8662, 0.7101], ["O", 0.7051, 0.8514, 0.9611], ["O", 0.3138, 0.1414, 0.621], ["Ge", 0.3198, 0.2446, 0.8039], ["O", 0.0611, 0.9553, 0.8701], ["O", 0.6477, 0.7639, 0.7452], ["O", 0.7456, 0.2436, 0.7799], ["O", 0.6589, 0.7949, 0.8078], ["O", 0.4529, 0.9968, 0.9578], ["O", 0.9288, 0.9803, 0.829], ["O", 0.8697, 0.5056, 0.7354], ["O", 0.857, 0.008, 0.7756], ["O", 0.2371, 0.0943, 0.7308], ["O", 0.9034, 0.9147, 0.7216], ["O", 0.1522, 0.6427, 0.7258], ["O", 0.0023, 0.5321, 0.963], ["Ge", 0.789, 0.4931, 0.8452], ["O", 0.4498, 0.5456, 0.8446], ["Ge", 0.2185, 0.8598, 0.8996], ["O", 0.038, 0.2212, 0.8663], ["O", 0.4973, 0.5338, 0.9635], ["Ge", 0.9787, 0.7892, 0.9421], ["Ge", 0.97, 0.6616, 0.6355], ["O", 0.3043, 0.3547, 0.8945], ["Ge", 0.821, 0.2448, 0.8122], ["O", 0.6825, 0.3562, 0.9626], ["Ge", 0.6322, 0.0937, 0.7604], ["Ge", 0.0463, 0.8071, 0.8529], ["Ge", 0.1252, 0.3696, 0.7871], ["Ge", 0.3146, 0.5049, 0.6352], ["O", 0.2282, 0.293, 0.7805], ["O", 0.207, 0.8271, 0.8642], ["O", 0.8417, 0.6571, 0.9625], ["O", 0.6457, 0.082, 0.6757], ["Ge", 0.531, 0.5812, 0.7485], ["O", 0.3086, 0.0976, 0.7885], ["O", 0.0036, 0.5387, 0.62], ["O", 0.1565, 0.2689, 0.7023], ["O", 0.6872, 0.3589, 0.6963], ["O", 0.14, 0.3497, 0.6251], ["O", 0.2357, 0.1961, 0.8376], ["Mg", 0.6678, 0.6544, 0.9429], ["Ge", 0.4239, 0.1217, 0.9367], ["Ge", 0.6501, 0.4003, 0.9049], ["O", 0.9339, 0.3532, 0.6689], ["O", 0.8391, 0.3743, 0.8354], ["Ge", 0.964, 0.2559, 0.6441], ["O", 0.8434, 0.2091, 0.6179], ["O", 0.6649, 0.2916, 0.6418], ["Ge", 0.012, 0.2548, 0.9404], ["O", 0.4371, 0.4666, 0.6214], ["O", 0.3485, 0.6917, 0.964], ["O", 0.2058, 0.5267, 0.8657], ["O", 0.015, 0.0013, 0.6188], ["O", 0.0591, 0.402, 0.7567], ["Ge", 0.8466, 0.4123, 0.9472], ["Mg", 0.5807, 0.5681, 0.8143], ["Ge", 0.7899, 0.9714, 0.8104], ["O", 0.8401, 0.6765, 0.6188], ["O", 0.5155, 0.0083, 0.6204], ["O", 0.0163, 0.9483, 0.9606], ["Ge", 0.3129, 0.7784, 0.7377]]}, "structure_after_r2scan": {"lattice_angstrom": [[9.567, 5.524, 0.0], [-9.567, 5.524, 0.0], [0.0, 0.0, 48.085]], "sites_fractional": [["Ga", 0.0002, 0.5029, 0.583], ["Ga", 0.1631, 0.8333, 0.5842], ["Ga", 0.9989, 0.9992, 0.5821], ["Ga", 0.1598, 0.3318, 0.5836], ["Ga", 0.3323, 0.6674, 0.5835], ["Ga", 0.3276, 0.1626, 0.5843], ["Ga", 0.4917, 0.4984, 0.585], ["Ga", 0.6702, 0.8382, 0.5857], ["Ga", 0.4999, 0.9997, 0.5838], ["Ga", 0.6657, 0.3323, 0.579], ["Ga", 0.8292, 0.6675, 0.5819], ["Ga", 0.8337, 0.1687, 0.5817], ["N", 0.1672, 0.6713, 0.5702], ["N", 0.3305, 0.9973, 0.5707], ["N", 0.1657, 0.1695, 0.5703], ["N", 0.3267, 0.4971, 0.5698], ["N", 0.5017, 0.8335, 0.571], ["N", 0.497, 0.3318, 0.5716], ["N", 0.6598, 0.6651, 0.5711], ["N", 0.8336, 0.002, 0.5693], ["N", 0.6647, 0.1664, 0.5694], ["N", 0.8305, 0.499, 0.5694], ["N", 0.9999, 0.8326, 0.5692], ["N", 0.0003, 0.3379, 0.5693], ["Ga", 0.1675, 0.6681, 0.5297], ["Ga", 0.3326, 0.9989, 0.53], ["Ga", 0.1665, 0.1676, 0.5297], ["Ga", 0.332, 0.4995, 0.5297], ["Ga", 0.5008, 0.8331, 0.5303], ["Ga", 0.4985, 0.3334, 0.5298], ["Ga", 0.6649, 0.6668, 0.5302], ["Ga", 0.8329, 0.9995, 0.5294], ["Ga", 0.6662, 0.1657, 0.5288], ["Ga", 0.8339, 0.5005, 0.5288], ["Ga", 0.0009, 0.8335, 0.5292], ["Ga", 0.001, 0.3344, 0.5292], ["N", 0.0, 0.5, 0.5162], ["N", 0.1667, 0.8333, 0.5162], ["N", 0.0, 0.0, 0.5162], ["N", 0.1667, 0.3333, 0.5162], ["N", 0.3333, 0.6667, 0.5162], ["N", 0.3333, 0.1667, 0.5162], ["N", 0.5, 0.5, 0.5162], ["N", 0.6667, 0.8333, 0.5162], ["N", 0.5, 0.0, 0.5162], ["N", 0.6667, 0.3333, 0.5162], ["N", 0.8333, 0.6667, 0.5162], ["N", 0.8333, 0.1667, 0.5162], ["Ga", 0.0, 0.5, 0.4755], ["Ga", 0.1667, 0.8333, 0.4755], ["Ga", 0.0, 0.0, 0.4755], ["Ga", 0.1667, 0.3333, 0.4755], ["Ga", 0.3333, 0.6667, 0.4755], ["Ga", 0.3333, 0.1667, 0.4755], ["Ga", 0.5, 0.5, 0.4755], ["Ga", 0.6667, 0.8333, 0.4755], ["Ga", 0.5, 0.0, 0.4755], ["Ga", 0.6667, 0.3333, 0.4755], ["Ga", 0.8333, 0.6667, 0.4755], ["Ga", 0.8333, 0.1667, 0.4755], ["N", 0.1667, 0.6667, 0.4622], ["N", 0.3333, 1.0, 0.4622], ["N", 0.1667, 0.1667, 0.4622], ["N", 0.3333, 0.5, 0.4622], ["N", 0.5, 0.8333, 0.4622], ["N", 0.5, 0.3333, 0.4622], ["N", 0.6667, 0.6667, 0.4622], ["N", 0.8333, 1.0, 0.4622], ["N", 0.6667, 0.1667, 0.4622], ["N", 0.8333, 0.5, 0.4622], ["N", 0.0, 0.8333, 0.4622], ["N", 1.0, 0.3333, 0.4622], ["Ga", 0.1667, 0.6667, 0.4215], ["Ga", 0.3333, 1.0, 0.4215], ["Ga", 0.1667, 0.1667, 0.4215], ["Ga", 0.3333, 0.5, 0.4215], ["Ga", 0.5, 0.8333, 0.4215], ["Ga", 0.5, 0.3333, 0.4215], ["Ga", 0.6667, 0.6667, 0.4215], ["Ga", 0.8333, 1.0, 0.4215], ["Ga", 0.6667, 0.1667, 0.4215], ["Ga", 0.8333, 0.5, 0.4215], ["Ga", 0.0, 0.8333, 0.4215], ["Ga", 1.0, 0.3333, 0.4215], ["N", 0.0, 0.5, 0.4082], ["N", 0.1667, 0.8333, 0.4082], ["N", 0.0, 0.0, 0.4082], ["N", 0.1667, 0.3333, 0.4082], ["N", 0.3333, 0.6667, 0.4082], ["N", 0.3333, 0.1667, 0.4082], ["N", 0.5, 0.5, 0.4082], ["N", 0.6667, 0.8333, 0.4082], ["N", 0.5, 0.0, 0.4082], ["N", 0.6667, 0.3333, 0.4082], ["N", 0.8333, 0.6667, 0.4082], ["N", 0.8333, 0.1667, 0.4082], ["Ga", 0.0, 0.5, 0.3675], ["Ga", 0.1667, 0.8333, 0.3675], ["Ga", 0.0, 0.0, 0.3675], ["Ga", 0.1667, 0.3333, 0.3675], ["Ga", 0.3333, 0.6667, 0.3675], ["Ga", 0.3333, 0.1667, 0.3675], ["Ga", 0.5, 0.5, 0.3675], ["Ga", 0.6667, 0.8333, 0.3675], ["Ga", 0.5, 0.0, 0.3675], ["Ga", 0.6667, 0.3333, 0.3675], ["Ga", 0.8333, 0.6667, 0.3675], ["Ga", 0.8333, 0.1667, 0.3675], ["N", 0.1667, 0.6667, 0.3541], ["N", 0.3333, 1.0, 0.3541], ["N", 0.1667, 0.1667, 0.3541], ["N", 0.3333, 0.5, 0.3541], ["N", 0.5, 0.8333, 0.3541], ["N", 0.5, 0.3333, 0.3541], ["N", 0.6667, 0.6667, 0.3541], ["N", 0.8333, 1.0, 0.3541], ["N", 0.6667, 0.1667, 0.3541], ["N", 0.8333, 0.5, 0.3541], ["N", 0.0, 0.8333, 0.3541], ["N", 1.0, 0.3333, 0.3541], ["H", 0.3333, 1.0, 0.3329], ["H", 0.1667, 0.1667, 0.3329], ["H", 0.3333, 0.5, 0.3329], ["H", 0.5, 0.8333, 0.3329], ["H", 0.6667, 0.6667, 0.3329], ["H", 0.6667, 0.1667, 0.3329], ["H", 0.8333, 0.5, 0.3329], ["H", 0.0, 0.8333, 0.3329], ["H", 1.0, 0.3333, 0.3329], ["Ga", 0.0038, 0.5032, 0.0008], ["Ga", 0.1653, 0.8321, 0.002], ["Ga", 0.0002, 0.0035, 0.9992], ["Ga", 0.1701, 0.3334, 0.9981], ["Ga", 0.3354, 0.6636, 0.002], ["Ga", 0.3382, 0.1714, 0.9988], ["Ga", 0.5006, 0.502, 0.9999], ["Ga", 0.6716, 0.8339, 0.0], ["Ga", 0.5004, 0.0009, 0.0001], ["Ga", 0.6691, 0.3359, 0.0006], ["Ga", 0.8355, 0.6637, 0.0015], ["Ga", 0.8429, 0.1635, 0.998], ["N", 0.1696, 0.6679, 0.0145], ["N", 0.3352, 0.0029, 0.0126], ["N", 0.1708, 0.1668, 0.0121], ["N", 0.3316, 0.4969, 0.014], ["N", 0.5038, 0.8362, 0.0127], ["N", 0.5019, 0.334, 0.0133], ["N", 0.6692, 0.6666, 0.0136], ["N", 0.8311, 0.9946, 0.0155], ["N", 0.6711, 0.1646, 0.0111], ["N", 0.8355, 0.4988, 0.0148], ["N", 0.0008, 0.8343, 0.0137], ["N", 0.0037, 0.3337, 0.0124], ["Ga", 0.1666, 0.6663, 0.0545], ["Ga", 0.3337, 0.0011, 0.0538], ["Ga", 0.167, 0.1667, 0.0532], ["Ga", 0.3325, 0.4986, 0.0541], ["Ga", 0.5015, 0.8343, 0.0538], ["Ga", 0.5001, 0.3337, 0.0537], ["Ga", 0.667, 0.667, 0.0539], ["Ga", 0.8329, 0.9992, 0.0546], ["Ga", 0.6683, 0.1663, 0.0531], ["Ga", 0.8337, 0.5, 0.0545], ["Ga", 0.9995, 0.8338, 0.0541], ["Ga", 0.0007, 0.3329, 0.0532], ["N", 0.0, 0.5, 0.0673], ["N", 0.1667, 0.8333, 0.0673], ["N", 0.0, 0.0, 0.0673], ["N", 0.1667, 0.3333, 0.0673], ["N", 0.3333, 0.6667, 0.0673], ["N", 0.3333, 0.1667, 0.0673], ["N", 0.5, 0.5, 0.0673], ["N", 0.6667, 0.8333, 0.0673], ["N", 0.5, 0.0, 0.0673], ["N", 0.6667, 0.3333, 0.0673], ["N", 0.8333, 0.6667, 0.0673], ["N", 0.8333, 0.1667, 0.0673], ["Ga", 0.0, 0.5, 0.108], ["Ga", 0.1667, 0.8333, 0.108], ["Ga", 0.0, 0.0, 0.108], ["Ga", 0.1667, 0.3333, 0.108], ["Ga", 0.3333, 0.6667, 0.108], ["Ga", 0.3333, 0.1667, 0.108], ["Ga", 0.5, 0.5, 0.108], ["Ga", 0.6667, 0.8333, 0.108], ["Ga", 0.5, 0.0, 0.108], ["Ga", 0.6667, 0.3333, 0.108], ["Ga", 0.8333, 0.6667, 0.108], ["Ga", 0.8333, 0.1667, 0.108], ["N", 0.1667, 0.6667, 0.1213], ["N", 0.3333, 1.0, 0.1213], ["N", 0.1667, 0.1667, 0.1213], ["N", 0.3333, 0.5, 0.1213], ["N", 0.5, 0.8333, 0.1213], ["N", 0.5, 0.3333, 0.1213], ["N", 0.6667, 0.6667, 0.1213], ["N", 0.8333, 1.0, 0.1213], ["N", 0.6667, 0.1667, 0.1213], ["N", 0.8333, 0.5, 0.1213], ["N", 0.0, 0.8333, 0.1213], ["N", 1.0, 0.3333, 0.1213], ["Ga", 0.1667, 0.6667, 0.162], ["Ga", 0.3333, 1.0, 0.162], ["Ga", 0.1667, 0.1667, 0.162], ["Ga", 0.3333, 0.5, 0.162], ["Ga", 0.5, 0.8333, 0.162], ["Ga", 0.5, 0.3333, 0.162], ["Ga", 0.6667, 0.6667, 0.162], ["Ga", 0.8333, 1.0, 0.162], ["Ga", 0.6667, 0.1667, 0.162], ["Ga", 0.8333, 0.5, 0.162], ["Ga", 0.0, 0.8333, 0.162], ["Ga", 1.0, 0.3333, 0.162], ["N", 0.0, 0.5, 0.1753], ["N", 0.1667, 0.8333, 0.1753], ["N", 0.0, 0.0, 0.1753], ["N", 0.1667, 0.3333, 0.1753], ["N", 0.3333, 0.6667, 0.1753], ["N", 0.3333, 0.1667, 0.1753], ["N", 0.5, 0.5, 0.1753], ["N", 0.6667, 0.8333, 0.1753], ["N", 0.5, 0.0, 0.1753], ["N", 0.6667, 0.3333, 0.1753], ["N", 0.8333, 0.6667, 0.1753], ["N", 0.8333, 0.1667, 0.1753], ["Ga", 0.0, 0.5, 0.2161], ["Ga", 0.1667, 0.8333, 0.2161], ["Ga", 0.0, 0.0, 0.2161], ["Ga", 0.1667, 0.3333, 0.2161], ["Ga", 0.3333, 0.6667, 0.2161], ["Ga", 0.3333, 0.1667, 0.2161], ["Ga", 0.5, 0.5, 0.2161], ["Ga", 0.6667, 0.8333, 0.2161], ["Ga", 0.5, 0.0, 0.2161], ["Ga", 0.6667, 0.3333, 0.2161], ["Ga", 0.8333, 0.6667, 0.2161], ["Ga", 0.8333, 0.1667, 0.2161], ["N", 0.1667, 0.6667, 0.2294], ["N", 0.3333, 1.0, 0.2294], ["N", 0.1667, 0.1667, 0.2294], ["N", 0.3333, 0.5, 0.2294], ["N", 0.5, 0.8333, 0.2294], ["N", 0.5, 0.3333, 0.2294], ["N", 0.6667, 0.6667, 0.2294], ["N", 0.8333, 1.0, 0.2294], ["N", 0.6667, 0.1667, 0.2294], ["N", 0.8333, 0.5, 0.2294], ["N", 0.0, 0.8333, 0.2294], ["N", 1.0, 0.3333, 0.2294], ["H", 0.3333, 1.0, 0.2506], ["H", 0.1667, 0.1667, 0.2506], ["H", 0.3333, 0.5, 0.2506], ["H", 0.5, 0.8333, 0.2506], ["H", 0.6667, 0.6667, 0.2506], ["H", 0.6667, 0.1667, 0.2506], ["H", 0.8333, 0.5, 0.2506], ["H", 0.0, 0.8333, 0.2506], ["H", 1.0, 0.3333, 0.2506], ["Ge", 0.2234, 0.1467, 0.6987], ["O", 0.8528, 0.7276, 0.7689], ["Ge", 0.306, 0.5668, 0.839], ["O", 0.7558, 0.5548, 0.8152], ["O", 0.1366, 0.8258, 0.6279], ["O", 0.9207, 0.0919, 0.6608], ["Ge", 0.7111, 0.4767, 0.7222], ["Ge", 0.0436, 0.0723, 0.8529], ["O", 0.0579, 0.369, 0.9147], ["O", 0.3644, 0.1992, 0.9592], ["O", 0.9024, 0.6207, 0.8637], ["O", 0.312, 0.5145, 0.671], ["O", 0.0075, 0.5879, 0.7859], ["O", 0.0299, 0.8029, 0.8177], ["O", 0.9392, 0.1043, 0.9714], ["Ge", 0.1479, 0.3562, 0.8864], ["O", 0.0431, 0.7381, 0.9134], ["O", 0.3208, 0.7917, 0.9141], ["Ge", 0.8645, 0.9373, 0.6409], ["O", 0.5662, 0.4757, 0.9165], ["O", 0.628, 0.394, 0.8677], ["Ge", 0.59, 0.9394, 0.7034], ["O", 0.7124, 0.6163, 0.7049], ["O", 0.3188, 0.6447, 0.6211], ["O", 0.8168, 0.4365, 0.9131], ["O", 0.1766, 0.3274, 0.9589], ["O", 0.6415, 0.8252, 0.69], ["Ge", 0.2326, 0.0016, 0.6453], ["Mg", 0.4082, 0.3505, 0.8609], ["Ge", 0.3087, 0.8009, 0.9499], ["O", 0.9623, 0.2265, 0.8082], ["Ge", 0.0099, 0.5194, 0.7526], ["O", 0.2367, 0.8619, 0.7545], ["O", 0.3781, 0.03, 0.6654], ["Mg", 0.3668, 0.3809, 0.9373], ["Ge", 0.3188, 0.042, 0.7551], ["O", 0.8384, 0.8003, 0.9226], ["O", 0.7076, 0.8651, 0.6228], ["Ge", 0.7949, 0.384, 0.6683], ["O", 0.4962, 0.1153, 0.7471], ["O", 0.9318, 0.0882, 0.9199], ["O", 0.8937, 0.5704, 0.6674], ["O", 0.4628, 0.3378, 0.8189], ["Ge", 0.4698, 0.7456, 0.7919], ["Ge", 0.8648, 0.9496, 0.9436], ["O", 0.865, 0.8199, 0.6654], ["O", 0.7146, 0.0543, 0.8284], ["O", 0.5431, 0.202, 0.9122], ["O", 0.1394, 0.0183, 0.6732], ["O", 0.5792, 0.4464, 0.7469], ["O", 0.3812, 0.5213, 0.7253], ["O", 0.3881, 0.3001, 0.69], ["O", 0.856, 0.2507, 0.9547], ["O", 0.6889, 0.0347, 0.7325], ["Ge", 0.7776, 0.7918, 0.6967], ["O", 0.1651, 0.8163, 0.9628], ["O", 0.3862, 0.7343, 0.8242], ["O", 0.2727, 0.0126, 0.9144], ["O", 0.345, 0.6843, 0.7643], ["Ge", 0.8071, 0.8483, 0.7559], ["O", 0.4615, 0.5632, 0.7839], ["O", 0.1926, 0.4838, 0.8111], ["Ge", 0.9155, 0.6705, 0.7955], ["O", 0.5471, 0.9286, 0.7838], ["Ge", 0.5458, 0.0971, 0.6508], ["Ge", 0.3137, 0.4081, 0.6974], ["O", 0.4103, 0.8421, 0.7112], ["O", 0.7021, 0.8425, 0.9613], ["O", 0.309, 0.1347, 0.6214], ["Ge", 0.3019, 0.2212, 0.8052], ["O", 0.0468, 0.9362, 0.8719], ["O", 0.6291, 0.7452, 0.7467], ["O", 0.7279, 0.2204, 0.7813], ["O", 0.6376, 0.7715, 0.8093], ["O", 0.448, 0.9869, 0.958], ["O", 0.9021, 0.9538, 0.8329], ["O", 0.8455, 0.4832, 0.7419], ["O", 0.8406, 0.9849, 0.7781], ["O", 0.2287, 0.0868, 0.7316], ["O", 0.8888, 0.8995, 0.7235], ["O", 0.1313, 0.6208, 0.727], ["O", 0.9991, 0.5251, 0.9629], ["Ge", 0.7775, 0.474, 0.8459], ["O", 0.4369, 0.528, 0.8461], ["Ge", 0.2108, 0.8465, 0.8996], ["O", 0.0255, 0.2055, 0.8673], ["O", 0.4925, 0.524, 0.9635], ["Ge", 0.9723, 0.7776, 0.9418], ["Ge", 0.9679, 0.653, 0.6358], ["O", 0.2914, 0.3367, 0.8956], ["Ge", 0.8033, 0.2208, 0.8134], ["O", 0.6791, 0.3487, 0.9627], ["Ge", 0.6156, 0.0714, 0.7615], ["Ge", 0.0327, 0.7901, 0.8538], ["Ge", 0.1081, 0.3457, 0.789], ["Ge", 0.3117, 0.4985, 0.6354], ["O", 0.2096, 0.2686, 0.7818], ["O", 0.1958, 0.8124, 0.8642], ["O", 0.8366, 0.6478, 0.9627], ["O", 0.6337, 0.0633, 0.6771], ["Ge", 0.513, 0.5624, 0.7495], ["O", 0.2967, 0.0781, 0.7893], ["O", 0.0007, 0.5302, 0.6202], ["O", 0.1472, 0.2562, 0.7022], ["O", 0.6899, 0.3502, 0.6979], ["O", 0.1373, 0.3427, 0.6254], ["O", 0.2154, 0.1707, 0.8384], ["Mg", 0.6611, 0.6428, 0.9425], ["Ge", 0.415, 0.1078, 0.937], ["Ge", 0.6425, 0.3833, 0.9056], ["O", 0.9313, 0.3444, 0.6695], ["O", 0.824, 0.3523, 0.8363], ["Ge", 0.961, 0.248, 0.6445], ["O", 0.8405, 0.2018, 0.6182], ["O", 0.6607, 0.2807, 0.6436], ["Ge", 0.0068, 0.2418, 0.9418], ["O", 0.4354, 0.4623, 0.6215], ["O", 0.3438, 0.6825, 0.9642], ["O", 0.1955, 0.5129, 0.8681], ["O", 0.0102, 0.9918, 0.6195], ["O", 0.0429, 0.3827, 0.759], ["Ge", 0.8432, 0.4024, 0.9477], ["Mg", 0.5644, 0.5481, 0.8152], ["Ge", 0.7697, 0.9466, 0.8125], ["O", 0.838, 0.6686, 0.6192], ["O", 0.5122, 0.0018, 0.6208], ["O", 0.0116, 0.9372, 0.96], ["Ge", 0.2937, 0.7574, 0.7384]]}, "definitions": "The barrier for holes is the channel's valence edge less the insulator's, and that for electrons is the insulator's conduction edge less the channel's. By our own rule, the glass's valence edge passes over one filled level for every 20 anions, which in oxides usually puts it 0.2 to 0.7 eV under the highest, and with nitrogen can put it further. Its conduction edge passes over up to as many empty levels that are spread over fewer than ten atoms.", "run_times": ["r²SCAN and HSE06 on the channel's crystal (4 atoms): 11 s on 16 vCPUs (Intel Xeon).", "melt, quench and vibrations of the glass with PET-MAD, 6 runs (116 atoms): 2,576 to 3,053 s each on 4 vCPUs (AMD EPYC).", "r²SCAN relaxation of the glass in the DFT code, 6 runs (116 atoms): 198 to 528 s each on 16 vCPUs (AMD EPYC, Intel Xeon).", "levels of the glass in the DFT code, once with HSE06 and twice with dielectric-dependent PBE0, 6 runs (116 atoms): 455 to 645 s each on 16 vCPUs (AMD EPYC).", "melt and quench of the insulator on the channel with PET-MAD, 10 runs (296 atoms): 809 to 2,228 s each on 16 vCPUs (AMD EPYC, Intel Xeon).", "r²SCAN relaxation of the stack in the DFT code, 10 runs (386 atoms): 384 to 1,216 s each on 16 vCPUs (Intel Xeon)."]}